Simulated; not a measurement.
{"formula": "BaNiIrCu", "space_group": "R3m", "property": "Bader charges", "method": {"name": "r²SCAN, with Bader's analysis of the density", "program": "our DFT code", "known_error": "In our tests on over 100 crystals, our DFT code's and VASP's mean charges of an element differed by 0.01 e in the median, and by about 0.3 e at most, in perchlorates, where our DFT code's match a calculation with all the electrons."}, "notes": ["A Bader charge is not an oxidation state: in a salt it's usually smaller, and in an alloy it also counts how the atoms share the space.", "Our own script averages the atoms' charges, and gives any maximum of the density on a bond between two like atoms of a non-metal or metalloid to those atoms.", "Electrons between the atoms, as in an electride, count as an atom's unless the density has a maximum there.", "The values leave out spin–orbit coupling."], "structure": {"cell": {"a": 4.236, "c": 16.201}, "sites": [["Ba", "3a", 0, 0, 0], ["Ni", "3a", 0, 0, 0.1821], ["Ir", "3a", 0, 0, 0.5052], ["Cu", "3a", 0, 0, 0.8151]], "relaxed_in": "r²SCAN", "starting_structure": "a calculated one from the Alexandria database"}, "values": {"mean_charges_e": {"Ba": 1.27, "Ni": -0.17, "Ir": -0.98, "Cu": -0.12}, "mean_basin_volumes_Å3": {"Ba": 27.6, "Ni": 15.1, "Ir": 26.2, "Cu": 15.0}}, "ground_state": {"method": "r²SCAN", "program": "our DFT code", "energy_above_hull_meV_per_atom": 38, "magnetic_order": "none"}, "run_times": {"this_property": ["Our DFT code, r²SCAN single point with Bader charges (4 atoms, 2,560 k-points): 49 s on 4 vCPUs (AMD EPYC)."]}}